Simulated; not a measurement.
{"formula": "SrLaTcN4", "space_group": "P2_1/m", "property": "spin–orbit splittings at the band edges", "method": {"name": "r²SCAN with spin–orbit coupling", "program": "dft", "known_error": "In our tests on 11 semiconductors with no atom heavier than tellurium, r²SCAN's split-off energies were typically 5% under the measured ones (in Carrier and Wei, arXiv:cond-mat/0403409), while its gaps are usually too narrow, and its spin splittings have had only one test against measurement (Sakano et al., arXiv:1205.3005)."}, "notes": ["The bands, and so the gap, were made self-consistent with spin–orbit coupling, with no atom moved.", "The crystal has an inversion, which with time reversal keeps every level twofold, so no band's spins are split.", "Coordinates of k are in the reciprocal axes of the conventional cell.", "The remaining notes are on the crystal's structure and ground state.", "The gap in r²SCAN is typically 20 to 30% too narrow, by our tests."], "values": {"r²SCAN_gap_without_the_coupling_eV": 2.18, "r²SCAN_gap_with_the_coupling_eV": 2.18, "valence_top_at": "near k = (0.5, 0, −0.08)", "conduction_bottom_at": "near k = (0.2, 0, −0.02)", "valence_spin_splitting_meV": 0, "valence_spin_splitting_coefficient_α_eV_Å": 0, "conduction_spin_splitting_meV": 0, "conduction_spin_splitting_coefficient_α_eV_Å": 0}, "structure": {"cell": {"a": 6.074, "b": 5.805, "c": 7.159, "beta": 107.26}, "sites": [["Sr", "2e", 0.2125, 0.25, 0.4284], ["La", "2e", 0.2838, 0.25, 0.9512], ["Tc", "2e", 0.7391, 0.25, 0.8042], ["N", "2e", 0.9142, 0.25, 0.0538], ["N", "2e", 0.9348, 0.25, 0.6574], ["N", "4f", 0.4514, 0.5052, 0.2359]], "relaxed_in": "r²SCAN", "starting_structure": "a calculated one from the Alexandria database"}, "ground_state": {"method": "r²SCAN", "program": "dft", "energy_above_hull_meV_per_atom": 0, "magnetic_order": "none"}, "notes_on_the_results": {"notes": ["Without the coupling, neither edge is a threefold level that lies clear of the other bands, so no split-off energy is given."]}, "run_times": {"this_property": ["r²SCAN+SOC single point with band energies (14 atoms, 40 k-points, with a search for the band edges over many further k-points): 35 s on 16 vCPUs (Intel Xeon)."]}}